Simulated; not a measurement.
{"formula": "VTc2O8", "space_group": "C2/m", "property": "magnetic ordering temperature, exchange couplings and magnons", "method": {"name": "r²SCAN linear response, with a classical Monte Carlo", "program": "The DFT code and UppASD 6.0.2", "known_error": "On insulators it came within a fifth of the measured ordering temperature for 10 of 16 in our first test, but within a quarter for only 3 of 11 in a second, where it gave 0.5 to 5 times the measured one."}, "notes": ["These values belong to the calculated collinear order, which may well not be the real one, and another order would have others.", "The spins are turned slightly, with all the electrons free to relax, and the energy is mapped on E = −Σ J e·e over pairs of unit vectors, so a positive J favours parallel spins.", "The response is on a k-mesh of 108 points, with 232 empty bands and a smearing of 0.05 eV.", "The model leaves out anisotropy, which can hold a collinear order against a small gain.", "The Curie–Weiss temperature is much rougher than an ordering temperature, and can have the wrong sign where couplings compete.", "A coupling's neighbours are the number of such pairs that an atom of its first site has, on average.", "With the same couplings, quantum spins S would have mean-field and Curie–Weiss temperatures (S + 1)/S times as large as these classical ones.", "The remaining notes are on the crystal's structure and ground state.", "Without a U, the gap in r²SCAN+rVV10 of a compound with moments on an open d shell can be several times too narrow.", "r²SCAN+rVV10 can choose the wrong magnetic order, or give one to a crystal that really has none."], "caution": "Some of these results are doubtful; see the notes after them.", "values": {"neel_temperature_K": null, "mean_field_temperature_K": null, "curie_weiss_temperature_K": -733, "model_keeps_the_order": false, "magnon_bandwidth_meV": null, "mean_spins_with_what_they_induce_μB": {"V": 2.43}, "chief_couplings": [{"pair": "V–V", "distance_Å": 5.6, "neighbours": 2, "spins": "parallel", "J_meV": -47.2}, {"pair": "V–V", "distance_Å": 5.6, "neighbours": 4, "spins": "opposed", "J_meV": -25.8}, {"pair": "V–V", "distance_Å": 8.12, "neighbours": 4, "spins": "opposed", "J_meV": -0.09}, {"pair": "V–V", "distance_Å": 8.12, "neighbours": 4, "spins": "parallel", "J_meV": 0.0}, {"pair": "V–V", "distance_Å": 11.2, "neighbours": 4, "spins": "parallel", "J_meV": 2.8}, {"pair": "V–V", "distance_Å": 11.21, "neighbours": 2, "spins": "parallel", "J_meV": 8.2}]}, "structure": {"cell": {"a": 9.691, "b": 5.607, "c": 5.876, "beta": 90.17}, "sites": [["V", "2a", 0, 0, 0], ["Tc", "4i", 0.3367, 0, 0.2902], ["O", "4i", 0.1735, 0, 0.1649], ["O", "4i", 0.325, 0, 0.5785], ["O", "8j", 0.0758, 0.2466, 0.8006]], "relaxed_in": "r²SCAN+rVV10", "starting_structure": "a calculated one from the Alexandria database"}, "ground_state": {"method": "r²SCAN+rVV10", "program": "dft", "energy_above_hull_meV_per_atom": 76, "magnetic_order": "antiferromagnetic"}, "notes_on_the_results": {"notes": ["In this calculation it is an insulator, with a gap of 0.22 eV. That is judged on a k-mesh, between whose points so narrow a gap may close.", "All of one atom's couplings add up to: V +14.1 meV. In such a sum each counts as positive where it favours this order. The model fades them out between 7 and 14 Å, and each sum is of the faded ones, though the chief couplings are given whole. Couplings that aren't listed change these sums markedly. In the model, parallel spins lie 102 meV per spin above this order, with the structure held.", "Cooled in UppASD, the model ends in another collinear order, 46 meV per spin below this order. That gain is 86.9% of the cooled state's energy. In that state the V–V pairs at 5.60 Å that are parallel in this order have a mean cosine of −1.00, and the V–V pairs at 5.60 Å that are opposed in this order have a mean cosine of 0.00.", "In a classical Monte Carlo (UppASD) the cooled state orders at 82 K, against 414 K in mean field. Since that state isn't the collinear order that was calculated, neither of its temperatures is given as a value. Couplings from small turns may not hold so far from the calculated order, so they suggest only that turning some spins would lower it. In two directions or three the order has next to no stiffness against a slow twist, since its couplings are weak there, or cancel. The Monte Carlo's figure then rests on what little holds the order together, and on the shape of the sample that was simulated, so it isn't given as a value. Whether and where the real crystal orders would also depend on quantum fluctuations and on the anisotropy, which is left out.", "The remaining notes are on the crystal's structure and ground state.", "The crystal's relaxation began in space group P-3m1 with 11 atoms in the primitive cell, and didn't keep that symmetry.", "A non-collinear magnetic order, of which none was calculated, is likely to be lower."]}, "run_times": {"this_property": ["r²SCAN single point (22 atoms, 45 k-points, spin-polarised, light settings): 6 s on 16 vCPUs (Intel Xeon).", "r²SCAN single point with exchange couplings (22 atoms, 108 k-points, spin-polarised): 11 min on 16 vCPUs (Intel Xeon).", "UppASD, classical Heisenberg Monte Carlo temperature scan with the model's ground state (2 spins and 70 couplings per cell, supercells of some thousands of spins): 46 s on 16 vCPUs (AMD EPYC).", "Together these used 3.1 vCPU-hours."]}}